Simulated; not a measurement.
{"formula": "Rb2NaCoF6", "space_group": "Immm", "property": "electronic permittivity and Born charges", "method": {"name": "HSE06 perturbation theory, with the ions held, on the structure from r²SCAN+U (U = 2.3 eV on Co), in its magnetic order", "program": "dft", "known_error": "In our tests of HSE06 on 15 magnetic insulators, beside four in which it gave no value or didn't finish, the electronic permittivity was typically 6% from the measured one, and no crystal's mean error was much over 10%, except in two compounds of Eu, whose values were 20 and 51% too high."}, "notes": ["The indices and the reflectance, at normal incidence, hold well below the gap and above the vibrations, and the polarisability is by Clausius and Mossotti's relation. A single permittivity is a mean over directions, and the single index and the reflectance follow from the mean electronic permittivity. The principal indices are listed lowest first, and the birefringence is their spread.", "Tensors have x along a and y in the plane of a and b, and a Born tensor is that of the atom at its site's listed position, with a row for each direction of the field. An element's sites are numbered in the structure's order.", "The structure's stability wasn't tested in HSE06.", "The remaining notes are on the crystal's structure and ground state.", "In our tests on five chlorides and bromides, the gap in r²SCAN with a U was up to 1.5 eV too narrow. We have tested no fluoride, whose gap may be several eV too narrow.", "r²SCAN+U can choose the wrong magnetic order, or give one to a crystal that really has none.", "With a U, an order of the d orbitals can distort a crystal far more than it really does."], "values": {"electronic_permittivity": 2.21, "refractive_index": 1.49, "principal_refractive_indices": [1.48, 1.488, 1.49], "birefringence": 0.01, "reflectance_below_the_gap": 0.038, "electronic_polarisability_Å3_per_formula_unit": 10.2, "electronic_permittivity_tensor": [[2.22, 0, 0], [0, 2.22, 0], [0, 0, 2.19]], "born_charges_e": [{"site": "Rb", "mean": 1.23, "tensor": [[1.25, 0, 0], [0, 1.23, 0], [0, 0, 1.22]]}, {"site": "Na", "mean": 1.24, "tensor": [[1.24, 0, 0], [0, 1.24, 0], [0, 0, 1.22]]}, {"site": "Co", "mean": 2.98, "tensor": [[3.07, 0, 0], [0, 3.02, 0], [0, 0, 2.84]]}, {"site": "F1", "mean": -1.11, "tensor": [[-0.88, 0, 0], [0, -0.92, 0], [0, 0, -1.53]]}, {"site": "F2", "mean": -1.12, "tensor": [[-1.26, 0.35, 0], [0.36, -1.22, 0], [0, 0, -0.86]]}]}, "structure": {"cell": {"a": 5.897, "b": 5.955, "c": 8.448}, "sites": [["Rb", "4i", 0, 0, 0.2508], ["Na", "2b", 0, 0.5, 0.5], ["Co", "2d", 0.5, 0, 0.5], ["F", "4j", 0.5, 0, 0.269], ["F", "8n", 0.2262, 0.2697, 0]], "relaxed_in": "r²SCAN+U (U = 2.3 eV on Co)", "starting_structure": "a calculated one from the Materials Project"}, "ground_state": {"method": "r²SCAN+U", "program": "dft", "energy_above_hull_meV_per_atom": 0, "magnetic_order": "antiferromagnetic"}, "notes_on_the_results": {"notes": ["The remaining notes are on the crystal's structure and ground state.", "The crystal's structure is within 0.1 Å of space group Fm-3m.", "The crystal's relaxation began in space group Fm-3m with 10 atoms in the primitive cell, and didn't keep that symmetry."]}, "run_times": {"this_property": ["HSE06 single point (20 atoms, 3×3×3 k-mesh, spin-polarised): 2.1 min on 16 vCPUs (AMD EPYC).", "HSE06 DFPT permittivity and Born charges with their ground state (20 atoms, 3×3×3 k-mesh, further k-points of its own for the field's response, spin-polarised): 2.3 min on 32 vCPUs (AMD EPYC).", "Together these used 1.8 vCPU-hours."]}}